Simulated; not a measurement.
{"formula": "CsPrCdTe3", "space_group": "Cmcm", "property": "effective masses", "method": {"name": "r²SCAN+rVV10 without spin–orbit coupling or phonons, as the bare bands' conductivity masses, averaged over each edge's carriers at 300 K", "program": "Our DFT code and BoltzTraP2 26.3.1", "known_error": "We have no test with 4f electrons in the core, and in our tests against HSE06 with spin–orbit coupling, r²SCAN's mean masses were 8% off for the electrons of 12 semiconductors and 13% off for the holes of nine, which were mostly too light."}, "notes": ["A carrier's mass is the harmonic mean over directions.", "The distance to the next band is the least at one k-point, among the states within 0.1 eV of the edge.", "Spin–orbit coupling on its heavy atoms can change the masses markedly.", "Real 4f levels, which are left out, can lie within the gap, and then take the place of a band edge.", "Coordinates of k are in the reciprocal axes of the conventional cell.", "The remaining notes are on the crystal's structure and ground state.", "Pr is calculated as trivalent, with its 4f electrons held in the core, so their moment and levels are left out. Its PAW file is pslibrary's, regenerated with an added f projector that was set by agreement with VASP.", "The gap in r²SCAN+rVV10 is typically 20 to 30% too narrow, by our tests.", "With spin–orbit coupling a gap in r²SCAN+rVV10 is usually too narrow, so it needn't be nearer the real one than the gap without.", "The ground state's values with spin–orbit coupling are our DFT code's without it, plus the changes that VASP finds in r²SCAN, since our DFT code can't add it with our PAW files that hold 4f electrons in the core."], "caution": "The crystal's structure or ground state is in some doubt; see the notes after the results.", "values": {"electron_mass_mₑ": 0.59, "electron_masses_by_direction_mₑ": {"along a": 0.26, "along c": 1.4, "along b": 1.8}, "electron_density_of_states_mass_mₑ": 0.81, "effective_density_of_conduction_states_at_300_K_per_cm3": 1.8e+19, "conduction_bottom_at": "zone-boundary point k = (0, 1, 0)", "distance_to_the_next_conduction_band_eV": 0.14, "hole_mass_mₑ": 0.52, "hole_masses_by_direction_mₑ": {"along a": 0.22, "along c": 1.8, "along b": 1.8}, "hole_density_of_states_mass_mₑ": 0.8, "effective_density_of_valence_states_at_300_K_per_cm3": 1.8e+19, "valence_top_at": "Γ", "distance_to_the_next_valence_band_eV": 0.05}, "structure": {"cell": {"a": 4.607, "b": 16.694, "c": 12.082}, "sites": [["Cs", "4c", 0, 0.2529, 0.25], ["Pr", "4a", 0, 0, 0], ["Cd", "4c", 0, 0.5398, 0.25], ["Te", "4c", 0, 0.9348, 0.25], ["Te", "8f", 0, 0.3713, 0.553]], "relaxed_in": "r²SCAN+rVV10", "starting_structure": "a measured one from the Crystallography Open Database"}, "ground_state": {"method": "r²SCAN+rVV10", "program": "our DFT code", "energy_above_hull_meV_per_atom": 0, "magnetic_order_without_4f_moments": "none"}, "notes_on_the_results": {"notes": ["The remaining notes are on the crystal's structure and ground state.", "The ground state's band edges weren't searched for again with spin–orbit coupling, so its gap with that may be too wide."]}, "run_times": {"this_property": ["Our DFT code, r²SCAN+rVV10 single point with band energies, 6 runs (12 atoms, 24 k-points): from 10 s (bands at 28 k-points) to 33 s (bands at 320 k-points) on 16 vCPUs (AMD EPYC), summing to 2.2 min.", "BoltzTraP2, band interpolation and Boltzmann transport (12 atoms, 6 bands, 507 irreducible k-points): 10 s on 4 vCPUs (Intel Xeon).", "Together these used 36 vCPU-minutes."]}}